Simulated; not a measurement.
{"formula": "CuNiSe3", "space_group": "C2/m", "property": "band gap", "method": {"name": "HSE06, without phonons or spin–orbit coupling", "program": "dft", "known_error": "In our tests HSE06 closed several narrow gaps, of up to 0.3 eV, and an optical one of 0.75 eV. A zero can also be false where the real crystal has a lower symmetry."}, "notes": ["The calculation keeps the crystal's symmetry, so it could miss a gap that needs orbitals or charges to order, or atoms to pair."], "values": {"band_gap_eV": 0.0}, "structure": {"cell": {"a": 11.403, "b": 3.643, "c": 9.79, "beta": 113.37}, "sites": [["Cu", "4i", 0.1583, 0, 0.4432], ["Ni", "4i", 0.3464, 0, 0.1615], ["Se", "4i", -0.0029, 0, 0.2035], ["Se", "4i", 0.3013, 0, 0.9031], ["Se", "4i", 0.3564, 0, 0.4108]], "relaxed_in": "r²SCAN", "starting_structure": "a calculated one from the Alexandria database"}, "ground_state": {"method": "r²SCAN", "program": "dft", "energy_above_hull_meV_per_atom": 55, "band_gap_eV": 0.0, "magnetic_order": "none"}, "run_times": {"this_property": ["HSE06 single point with band energies (10 atoms, 108 k-points, bands at 10 k-points): 50 s on 16 vCPUs (AMD EPYC).", "HSE06 single point (10 atoms, 108 k-points): 34 s on 16 vCPUs (AMD EPYC).", "Together these used 22 vCPU-minutes."]}}